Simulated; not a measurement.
{"formula": "CaTiSiO5", "space_group": "C2/c", "property": "point defect", "of": {"defect": "F on O's site", "site": ["O", "4e", 0, 0.0702, 0.25]}, "method": {"name": "HSE06 supercell at one k-point, with the atoms held where r²SCAN left them after a search in PBEsol, and corrected for its size", "program": "VASP 6.6.1, with our DFT code for the band gap and the permittivities, and pydefect 0.10.1 for the correction"}, "notes": ["Charges from +1 to −1 were calculated, in a supercell of 80 atoms whose images lie 9.9 Å apart. There, at one mean-value k-point, away from Γ, VASP relaxed twelve defect structures with PBEsol, and then, with r²SCAN, the best at each charge that the defect held. A relaxation stops, often at its first step in the second functional, once it is predicted to gain under 4 meV more in the first or 8 meV in the second, and that gain is counted. One that runs out of steps may have up to 50 meV left. The size correction (after Kumagai and Oba) uses a static permittivity of 13 to 191 by axis. Of three sites it is on the one that is lowest at a charge of +1, by 0.92 and 1.15 eV in PBEsol. Its other charges were started only there, and on another site its levels may differ.", "Only the nearest neighbours are listed, so longer bonds may be left out.", "In such a compound of Ti, HSE06's gap may be too wide as well as too narrow, and the levels' depths err with it.", "The remaining notes are on the crystal's structure and ground state.", "A measured crystal that otherwise matches it is reported with a distortion to a lower symmetry, which the calculated one lacks.", "In a wide-gap oxide of Ti, V, Nb, Ta, Mo or W, the gap in r²SCAN is typically 0 to 15% below the measured edge of absorption, by our tests."], "caution": "Some of these results are doubtful; see the notes after them.", "values": {"host_band_gap_eV": 4.69, "stable_charges": [1, 0], "further_charges_may_be_stable": true, "transition_levels": [{"charges": "+1/0", "above_valence_band_eV": null, "below_conduction_band_eV": null}]}, "structure": {"cell": {"a": 6.574, "b": 8.697, "c": 7.038, "beta": 113.81}, "sites": [["Ca", "4e", 0, 0.3296, 0.25], ["Ti", "4a", 0, 0, 0], ["Si", "4e", 0, 0.681, 0.25], ["O", "4e", 0, 0.0702, 0.25], ["O", "8f", 0.1013, 0.2125, 0.6169], ["O", "8f", 0.1853, 0.4352, 0.9102]], "relaxed_in": "r²SCAN", "starting_structure": "a calculated one from the Materials Project"}, "ground_state": {"method": "r²SCAN", "program": "our DFT code", "energy_above_hull_meV_per_atom": 0, "magnetic_order": "none"}, "notes_on_the_results": {"notes": ["VASP then ran HSE06 on two of the defect's structures and on the perfect cell, with the atoms held. Those are the states that were stable in r²SCAN or might become so, and the hybrid hasn't tested any other charge. The valence-band top is the perfect cell's highest level, moved by r²SCAN's step from its k-point to the true top, and the gap of 4.7 eV is HSE06's by our DFT code.", "As the Fermi level rises through the gap, the defect's charge goes from +1 to 0. (+1/0) isn't settled: at a charge of 0, the study in r²SCAN, with self-interaction taken out, traps its electron, and the hybrid binds it less than that study does, and by under 0.6 eV if at all, on a structure from that study. It isn't known whether the defect can turn negative.", "Counting from the valence-band top, the study from r²SCAN's energies, in the same gap, has (+1/0) at 3.88 eV. That study's energy at a charge of 0 isn't plain r²SCAN's, whose self-interaction tends to spread a carrier. The trapped electron's energy is taken from its orbital, as calculated in the same structure without that carrier.", "At a charge of +1, it has 2 Ti at 2.02 Å and 1 Ca at 2.24 Å, where O had 2 Ti at 1.86 Å and 1 Ca at 2.26 Å.", "With self-interaction taken out, the study in r²SCAN traps an electron 0.81 eV from the conduction-band bottom, at a charge of 0. Methods can differ by half an eV or more on such a carrier, even on one structure.", "At a charge of −1 the extra electrons spread widely from each of the search's usual starting structures that settled in PBEsol, whose conduction band lies too low. A DX centre isn't ruled out.", "These further numbers aren't settled. A state at a charge of 0 isn't counted, since a carrier is bound less than in r²SCAN with its self-interaction taken out. If it is counted, then by HSE06's own states, at +1 and 0, (+1/0) lies 0.50 eV below the conduction-band bottom.", "No starting structure put a second electron into the first one's distortion, so a state with two may lie lower than any here, which would deepen its level or add one."], "on_the_method": {"known_error": "Twenty donors' levels were 0.13 eV from measured ones on average, but the eight deeper than 0.1 eV were 0.3 off and the worst 1.2."}}, "run_times": {"this_property": ["Our DFT code, r²SCAN single point (16 atoms, 48 k-points): 8 s on 4 vCPUs (AMD EPYC).", "Our DFT code, HSE06 single point with band energies (16 atoms, 30 k-points, bands at 5 k-points): 61 s on 16 vCPUs (AMD EPYC).", "Our DFT code, r²SCAN single point with band energies (16 atoms, 120 k-points, bands at 4 k-points): 12 s on 4 vCPUs (AMD EPYC).", "Our DFT code, r²SCAN DFPT Γ-point phonons, permittivity and Born charges with their ground state (16 atoms, 48 k-points, further k-points of its own for the field's response): 27 s on 16 vCPUs (AMD EPYC).", "Our DFT code, r²SCAN DFPT Γ-point phonons with their ground state (16 atoms, 245 k-points): 56 s on 16 vCPUs (AMD EPYC).", "pydefect, finite-size charge corrections, 15 runs: 2 to 5 s each on 4 vCPUs (AMD EPYC), summing to 59 s.", "Its runs, timed or not, include those on the perfect crystal, and the semilocal search for the defect's structures."]}}